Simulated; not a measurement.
{"formula": "Mg2OSe", "space_group": "Pmmn", "property": "Seebeck coefficient against doping and temperature", "of": {"carriers": "electrons"}, "method": {"name": "Boltzmann equation at a constant relaxation time, on HSE06's bands with spin–orbit coupling, as our own script fitted them to its levels and r²SCAN's", "program": "The DFT code and BoltzTraP2 26.3.1", "known_error": "In our only tests with gaps over 1 eV in r²SCAN, on three oxides and TiCoSb, whose gaps reach 2.2 eV, it fell short of all 14 measured coefficients, typically by a third. Our checks add no k-points between the lines that a note describes, so a value can occasionally be off by several times what they show, above all where many bands cross near an edge, as in a supercell."}, "notes": ["Each mass is that of one parabolic band with as many electrons and the same conductivity or Seebeck coefficient.", "The values without an axis are for grains of all orientations side by side.", "While one sign of carrier conducts, the coefficient depends on how the relaxation time changes with energy, and not on its length. The second set of values has scattering in proportion to the density of states, which in doped crystals missed measurements by more, nearly always falling short, and sometimes had the wrong sign.", "Doping only moves the Fermi level in the static crystal's bands, which is crude at 10²¹ per cm³. Phonon drag and polarons are left out, and whether the crystal can be so doped or so heated isn't calculated.", "The remaining notes are on the crystal's structure and ground state.", "The gap in r²SCAN is typically 20 to 30% too narrow, by our tests."], "caution": "Some of these results are doubtful; see the notes after them.", "structure": {"origin_choice": 2, "cell": {"a": 3.684, "b": 4.047, "c": 8.092}, "sites": [["Mg", "2a", 0.25, 0.25, 0.1697], ["Mg", "2b", 0.25, 0.75, 0.4538], ["O", "2a", 0.25, 0.25, 0.4237], ["Se", "2a", 0.25, 0.25, 0.8339]], "relaxed_in": "r²SCAN", "starting_structure": "a calculated one from the Alexandria database"}, "values": {"net_doping_per_cm3": [1e+18, 1e+19, 1e+20, 1e+21], "seebeck_coefficient_microvolt_per_K": {"300 K": [-311, -136, -63, null], "600 K": [-424, -238, -122, null], "900 K": [-515, -325, -178, null]}, "seebeck_coefficient_with_scattering_by_density_of_states_microvolt_per_K": {"300 K": [-261, -90, -11, null], "600 K": [-344, -154, -28, null], "900 K": [-404, -211, -60, null]}, "seebeck_coefficient_by_axis_microvolt_per_K": {"a": {"300 K": [-310, -133, -46, null], "600 K": [-409, -221, -101, null], "900 K": [-491, -300, -159, null]}, "b": {"300 K": [-315, -141, -71, null], "600 K": [-438, -254, -132, null], "900 K": [-532, -341, -187, null]}, "c": {"300 K": [-304, -128, -67, null], "600 K": [-417, -233, -126, null], "900 K": [-513, -324, -181, null]}}, "conductivity_over_relaxation_time_1e18_per_ohm_m_s": {"300 K": [0.12, 1.1, 8.8, null], "600 K": [0.11, 1.0, 8.6, null], "900 K": [0.094, 0.92, 8.2, null]}, "conductivity_over_relaxation_time_by_axis_1e18_per_ohm_m_s": {"a": {"300 K": [0.12, 1.2, 7.1, null], "600 K": [0.1, 1.0, 6.8, null], "900 K": [0.085, 0.82, 6.4, null]}, "b": {"300 K": [0.14, 1.4, 13, null], "600 K": [0.14, 1.4, 13, null], "900 K": [0.13, 1.3, 13, null]}, "c": {"300 K": [0.087, 0.81, 5.9, null], "600 K": [0.074, 0.71, 5.8, null], "900 K": [0.065, 0.63, 5.6, null]}}, "fermi_level_above_the_conduction_band_bottom_eV": {"300 K": [-0.02, 0.06, 0.24, null], "600 K": [-0.11, 0.02, 0.22, null], "900 K": [-0.24, -0.05, 0.18, null]}, "conductivity_mass_in_electron_masses": {"300 K": [0.24, 0.25, 0.32, null], "600 K": [0.27, 0.27, 0.33, null], "900 K": [0.3, 0.31, 0.34, null]}, "seebeck_mass_in_electron_masses": {"300 K": [0.24, 0.25, 0.46, null], "600 K": [0.29, 0.31, 0.5, null], "900 K": [0.4, 0.41, 0.57, null]}, "highest_power_factor_over_relaxation_time_1e10_W_per_m_K2_s": {"300 K": 6.5, "600 K": 23, "900 K": 47}, "doping_at_that_power_factor_per_cm3": {"300 K": 6e+20, "600 K": 7e+20, "900 K": 8e+20}, "seebeck_coefficient_at_that_power_factor_microvolt_per_K": {"300 K": -38, "600 K": -70, "900 K": -95}, "with_a_coefficient_of_at_least_100_microvolt_per_K": {"highest_power_factor_over_relaxation_time_1e10_W_per_m_K2_s": {"300 K": 2.1, "600 K": 17, "900 K": 46}, "doping_at_that_power_factor_per_cm3": {"300 K": 1e+19, "600 K": 2e+20, "900 K": 7e+20}, "seebeck_coefficient_at_that_power_factor_microvolt_per_K": {"300 K": -124, "600 K": -101, "900 K": -101}}, "gap_of_these_bands_eV": 3.54}, "ground_state": {"method": "r²SCAN", "program": "dft", "energy_above_hull_meV_per_atom": 71, "magnetic_order": "none"}, "notes_on_the_results": {"notes": ["The bands are r²SCAN's, corrected by a fit to HSE06's own levels at 61 k-points. Near the edges the fit misses a point that is left out of it by about 1 meV, on average.", "The bands have a gap of 3.54 eV, against a gap of 3.33 eV in r²SCAN with spin–orbit coupling.", "Within 0.3 eV of their bottom, the conduction bands have minima at Γ (one valley) and at Γ (one valley, 0.18 eV higher).", "The sums count the calculated bands' states within 1.2 eV of the band edges, with BoltzTraP2's limit on the Fermi function's argument (fd._FD_XMAX) set to 60. For the second set, our script finds the mean squared velocity at each energy in bins of 0.005 meV, on up to eight randomly shifted k-meshes.", "BoltzTraP2 interpolated the bands from 564 k-points that symmetry leaves distinct, and misses further points near the edges by about 2 meV. The crystal's lattice planes lie up to 8.1 Å apart, so each k-point near a band edge was put on a line of 16 across the zone, at right angles to those planes. As a check, the sums were repeated with lines of half as many, and with a Fourier series that is smoother from one line to the next, each time with other random shifts. That changes the given tables of Seebeck coefficients and conductivities by 1% or less, with a coefficient's size taken as at least 86 μV/K and at most 500.", "A null Seebeck coefficient at one doping is where the Fermi level would lie over 0.5 eV beyond the gap, which wasn't calculated.", "The highest power factor is sought among the dopings of 10¹⁷ to 10²¹ per cm³ that give the coefficient the carriers' own sign, and leave the Fermi level within 0.5 eV of the gap. At 300, 600 and 900 K it is still rising at one of those limits. At 300, 600 and 900 K its coefficient is under 100 μV/K in size, so the carriers' own conduction of heat would leave a poor thermoelectric."]}, "run_times": {"this_property": ["r²SCAN+SOC single point with band energies, 4 runs (8 atoms, 72 k-points): from 12 s (bands at 69 k-points) to 16 s (bands at 128 k-points) on 16 vCPUs (AMD EPYC), summing to 54 s.", "r²SCAN+SOC single point with band energies, 2 runs (8 atoms, 72 k-points): 16 s (bands at 10 k-points) and 18 s (bands at 14 k-points) on 4 vCPUs (AMD EPYC).", "Gaussian-process model of a hybrid's correction to the bands, 3 runs: 1 to 2 s each on 4 vCPUs (AMD EPYC), summing to 4 s.", "HSE06+SOC single point with band energies, 2 runs (8 atoms, 32 k-points, light settings): 40 s (bands at 27 k-points) and 40 s (bands at 20 k-points) on 16 vCPUs (AMD EPYC).", "r²SCAN+SOC single point with band energies, 2 runs (8 atoms, 72 k-points, bands at 101 k-points): 11 s each on 16 vCPUs (Intel Xeon).", "BoltzTraP2, band interpolation and Boltzmann transport, 3 runs (8 atoms, 6 bands): from 16 s to 19 s (both of those: 564 irreducible k-points) on 4 vCPUs (AMD EPYC), summing to 54 s.", "BoltzTraP2, band interpolation and search for valleys (8 atoms, 6 bands, 368 irreducible k-points): 5 s on 4 vCPUs (AMD EPYC).", "Together these used 48 vCPU-minutes."]}}